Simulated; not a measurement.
{"formula": "NaZn(BH4)3", "space_group": "P2_1/c", "property": "band gap", "method": {"name": "HSE06, without phonons or spin–orbit coupling, but for the values that name the coupling", "program": "dft"}, "notes": ["HSE06's band edges were sought on its k-mesh, at points where the ground state's bands lie at or near their edges, and where its own levels pointed to a narrower gap. So a place that symmetry doesn't fix is usually taken from those bands, and is only rough.", "Coordinates of k are in the reciprocal axes of the conventional cell."], "caution": "The crystal's structure or ground state is in some doubt; see the notes after the results.", "structure": {"cell": {"a": 9.332, "b": 4.395, "c": 16.12, "beta": 101.73}, "sites": [["Na", "4e", 0.202, 0.1287, 0.3474], ["Zn", "4e", 0.2673, 0.744, 0.5974], ["B", "4e", 0.1536, -0.2956, 0.2045], ["B", "4e", 0.1755, 0.6239, 0.4638], ["B", "4e", 0.499, 0.8559, 0.6253], ["H", "4e", -0.0374, 0.2877, 0.2823], ["H", "4e", 0.2125, 0.5547, 0.6868], ["H", "4e", 0.0588, -0.0238, 0.9295], ["H", "4e", 0.2346, 0.5907, 0.2643], ["H", "4e", 0.13, -0.0221, 0.6446], ["H", "4e", 0.1517, 0.8787, 0.4916], ["H", "4e", 0.2673, 0.6456, 0.4211], ["H", "4e", 0.2241, 0.0622, 0.0216], ["H", "4e", 0.3989, 0.4509, 0.1038], ["H", "4e", 0.4359, 0.0641, 0.306], ["H", "4e", 0.4366, 0.1522, 0.4322], ["H", "4e", 0.4536, -0.0935, 0.1341]], "relaxed_in": "r²SCAN", "starting_structure": "a calculated one from the Materials Project"}, "values": {"band_gap_eV": 7.09, "gap_type": "indirect", "valence_top_at": "near k = (0.04, 0.1, 0.04)", "conduction_bottom_at": "near k = (0, 0.45, 0)", "least_direct_gap_eV": 7.34, "least_direct_gap_at": "near k = (0, 0.4, 0)", "band_gap_with_spin_orbit_eV": 7.09}, "ground_state": {"method": "r²SCAN", "program": "dft", "energy_above_hull_meV_per_atom": 15, "band_gap_eV": 6.23, "magnetic_order": "none"}, "notes_on_the_results": {"notes": ["Spin–orbit coupling doesn't change the gap in r²SCAN on this structure, and so is taken not to change HSE06's.", "The remaining notes are on the crystal's structure and ground state.", "The crystal's relaxation moved far from the starting structure."], "on_the_method": {"known_error": "In our tests on 19 crystals other than halides to which it gave over 6 eV, HSE06 missed the measured gap, mostly an edge of absorption, by 0.65 eV on average, and was usually too narrow."}}, "run_times": {"this_property": ["HSE06 single point with band energies (68 atoms, 15 k-points, bands at 9 k-points): 39 s on 32 vCPUs (AMD EPYC).", "r²SCAN+SOC single point with band energies (68 atoms, 16 k-points, with a search for the band edges over many further k-points): 26 s on 16 vCPUs (AMD EPYC).", "Together these used 28 vCPU-minutes.", "Of these, the runs added for a study of the band edges with spin–orbit coupling (methods run: r²SCAN+SOC) used 6.9 vCPU-minutes.", "A calculation may also rest on runs that weren't added for it."]}}